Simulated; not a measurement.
{"formula": "CeHo3S6", "space_group": "P2_1/m", "property": "lattice thermal conductivity", "of": {"temperature_K": 300}, "method": {"name": "the phonons' Boltzmann equation with three-phonon, four-phonon and isotope scattering but none by spins, and wave-like tunnelling between branches, on forces from r²SCAN", "program": "Our DFT code, phono3py 4.13 and FourPhonon 1.3, with our own scripts for the force constants", "known_error": "In our test of r²SCAN near 300 K on 44 crystals that are bonded in three dimensions, it lay typically 13% above single crystals' measured values and 50% above polycrystals', and one in ten was off by a factor of 2. None of those was a metal or a magnet, or held hydrogen."}, "notes": ["The crystal is taken as perfectly ordered, and any mixing of its elements on one kind of site, as in a solid solution, would usually lower the conductivity, and greatly if their masses differ widely.", "The conductivity is a mean over directions, for the perfect lattice as it is at 0 K, whether or not that survives to this temperature.", "The force constants were fitted to the forces in 36 randomly displaced supercells, with Born charges found by perturbation theory in our DFT code with PBEsol+U, on the crystal as relaxed in that, with a U of 4 eV on Ce.", "The forces are those of the ferromagnetic state that was calculated, at 0 K. Heat that the spins carry is left out, and so is their scattering of phonons. That scattering would lower the lattice's part, above all where the spins are disordered. In our test at 300 K, MnF₂, MnO and MnTe, and NiO and Fe₂O₃ with a U, came out at 0.7 to 1.4 times their measured conductivities, but Cr₂O₃ at 3.4 times.", "The strongest bonds set the cubic forces' share, which says little of a loosely held atom.", "The carriers' medians are weighted by the heat that each mode carries, and that of the free path needn't be the product of the other two. These medians follow whichever modes still carry the heat, so more scattering can raise them.", "Branches are counted from the lowest at each wavevector.", "The phonons' mesh has 325 wavevectors, and a listed mode's share of the heat is that of all its equivalent wavevectors together. The modes nearest Γ also stand for the longer waves that the mesh misses, so their shares, and those of the lowest frequencies, depend on the mesh.", "Tunnelling between branches is in the conductivity, and is left out of the shares of the heat and of the medians.", "The 4f levels of Ho, which scatter phonons and hold heat in a real crystal, are left out.", "An element's sites are numbered in the order in which the structure lists them.", "The heat capacity and the diffusivity too are the vibrations' alone.", "Wavevectors q are in the reciprocal axes of the conventional cell.", "Our tests of these vibrations against measurement had no crystal with a partly filled 4f shell in the core.", "The remaining notes are on the crystal's structure and ground state.", "Ho is calculated as trivalent, with its 4f electrons held in the core, so their moment and levels are left out. Its PAW file is pslibrary's, regenerated with an added f projector that was set by agreement with VASP.", "r²SCAN leaves the 4f electron of trivalent Ce at the Fermi level, which can make an insulator a metal. A partly filled 4f shell has several states in r²SCAN, and a calculation can end in one that is up to 0.1 eV per atom above the lowest.", "Beside the open 4f shell of trivalent Ce, Eu or Yb, the gap in r²SCAN usually opens at the 4f levels, and was 4 to 8 times too narrow in our tests on five oxides.", "r²SCAN can choose the wrong magnetic order, or give one to a crystal that really has none."], "caution": "Some of these results are doubtful; see the notes after them.", "structure": {"cell": {"a": 11.041, "b": 3.98, "c": 11.305, "beta": 108.8}, "sites": [["Ce", "2e", 0.0494, 0.25, 0.1944], ["Ho", "2e", 0.1611, 0.25, 0.587], ["Ho", "2e", 0.4422, 0.25, 0.3331], ["Ho", "2e", 0.6792, 0.25, 0.0015], ["S", "2e", 0.1192, 0.25, 0.9631], ["S", "2e", 0.394, 0.25, 0.558], ["S", "2e", 0.478, 0.25, 0.1115], ["S", "2e", 0.7329, 0.25, 0.7714], ["S", "2e", 0.8033, 0.25, 0.2511], ["S", "2e", 0.9178, 0.25, 0.5928]], "relaxed_in": "r²SCAN", "starting_structure": "a calculated one from the Materials Project"}, "values": {"conductivity_W_per_m_K": 3.4, "conductivity_by_axis_W_per_m_K": {"a": 2.5, "b": 4.3, "c": 3.3}, "isotopically_pure_conductivity_W_per_m_K": 3.4, "conductivity_in_100_nm_grains_W_per_m_K": 2.3, "conductivity_by_axis_within_one_100_nm_grain_W_per_m_K": {"a": 1.6, "b": 3.1, "c": 2.0}, "frequency_below_which_heat_is_carried_in_100_nm_grains_cm-1": {"50%": 57, "90%": 112}, "percent_of_heat_by_the_lowest_three_branches_in_100_nm_grains": 46, "lattice_thermal_diffusivity_mm2_per_s": 2.1, "isochoric_heat_capacity_MJ_per_m3_K": 1.64, "heat_carriers": {"median_free_path_nm": 39, "median_speed_km_per_s": 2.2, "median_lifetime_ps": 18, "percent_of_heat_capacity_that_carries_half_the_heat": 0.88}, "frequency_below_which_heat_is_carried_cm-1": {"50%": 43, "90%": 100}, "percent_of_heat_by_frequency_cm-1": {"0 to 20": 9, "20 to 40": 37, "40 to 60": 23, "60 to 80": 12, "80 to 100": 10, "100 to 120": 4, "120 to 140": 2, "over 140": 3}, "percent_of_heat_by_branch": {"1": 18, "2": 21, "3": 22, "4": 4, "5": 3, "6": 3, "7 to 60": 29}, "modes_that_carry_the_most_heat": [{"branch": 3, "at": "q = (0, 0, 1/5)", "equivalent_wavevectors": 2, "frequency_cm-1": 30, "speed_km_per_s": 4.8, "lifetime_ps": 61, "percent_of_heat": 4.1}, {"branch": 3, "at": "q = (0, 1/13, 0)", "equivalent_wavevectors": 2, "frequency_cm-1": 30, "speed_km_per_s": 4.6, "lifetime_ps": 53, "percent_of_heat": 3.6}, {"branch": 3, "at": "q = (1/5, 0, 0)", "equivalent_wavevectors": 2, "frequency_cm-1": 29, "speed_km_per_s": 4.4, "lifetime_ps": 44, "percent_of_heat": 2.6}, {"branch": 3, "at": "q = (0, 1/13, 1/5)", "equivalent_wavevectors": 4, "frequency_cm-1": 42, "speed_km_per_s": 4.3, "lifetime_ps": 26, "percent_of_heat": 2.6}, {"branch": 3, "at": "q = (1/5, 1/13, −1/5)", "equivalent_wavevectors": 4, "frequency_cm-1": 43, "speed_km_per_s": 4.1, "lifetime_ps": 22, "percent_of_heat": 2.0}, {"branch": 3, "at": "q = (1/5, 1/13, 0)", "equivalent_wavevectors": 4, "frequency_cm-1": 38, "speed_km_per_s": 4.0, "lifetime_ps": 22, "percent_of_heat": 1.9}, {"branch": 2, "at": "q = (0, 1/13, 1/5)", "equivalent_wavevectors": 4, "frequency_cm-1": 24, "speed_km_per_s": 2.6, "lifetime_ps": 52, "percent_of_heat": 1.9}, {"branch": 1, "at": "q = (0, 0, 1/5)", "equivalent_wavevectors": 2, "frequency_cm-1": 15, "speed_km_per_s": 2.5, "lifetime_ps": 100, "percent_of_heat": 1.8}], "heat_capacity_weighted_anharmonic_linewidth_percent_of_frequency": 1.7, "cubic_forces_at_classical_thermal_displacements_percent_of_harmonic": 17, "four_phonon_percent_of_heat_carrying_phonons_scattering": 4, "tunnelling_percent_of_conductivity": 6}, "ground_state": {"method": "r²SCAN", "program": "our DFT code", "energy_above_hull_meV_per_atom": 0, "magnetic_order_without_the_4f_moments_of_Ho": "ferromagnetic", "kind_of_order_is_decided_in_this_method": false}, "notes_on_the_results": {"notes": ["The conductivity would be 4% higher without four-phonon scattering, and 1% lower in the relaxation-time approximation.", "Our own correction for the longest sound waves, which phono3py's mesh samples poorly, gives 14% of the conductivity.", "The grains' walls are taken to scatter every phonon. The conductivity in grains includes 0.20 W/(m K) of tunnelling, which was calculated again with the walls' scattering added to the modes' widths. The values by axis within one grain include tunnelling.", "Tunnelling isn't calculated again for the mean values without four-phonon scattering and with one isotope of each element, but is held at 0.20 W/(m K).", "By the fitted force constants, the lowest optical mode at Γ is 41 cm⁻¹, moving the atoms mostly along b, with 79% of its kinetic energy on Ho (44% on Ho1 and 21% on Ho3) and 19% on S; and the lowest mode of the waves that double the cell, at q = (1/2, 0, 0), is 27 cm⁻¹, moving the atoms mostly along b, with 57% of its kinetic energy on Ho (52% on Ho1), 22% on S and 21% on Ce. Under 40 cm⁻¹ the fit can be off by tens of cm⁻¹, and can hide a weak instability. A mode can be low because its atoms are heavy, so these shares needn't show which atom is held most loosely.", "The fitted force constants give no imaginary phonon.", "Its harmonic spectrum, by frozen waves, isn't settled, since shifts of the atoms by about 0.003 Å changed the energy or the moments by more than harmonic forces allow. So its stability isn't known, and the same may have spoilt the numbers here.", "The remaining notes are on the crystal's structure and ground state.", "The magnetic order is undecided, since the lowest states are too close to rank with confidence.", "The gap depends on the order: in r²SCAN and on the same k-points, another state, with opposed spins and no net moment, has a gap that is 0.06 eV wider."]}, "run_times": {"this_property": ["Drawing of randomly displaced supercells: 3 s on 4 vCPUs (AMD EPYC).", "Our DFT code, r²SCAN single point, 17 runs (spin-polarised): from 11 min (200 atoms, 6 k-points) to 34 min (200 atoms, 12 k-points) on 32 vCPUs (AMD EPYC), summing to 5.4 h.", "Our DFT code, r²SCAN single point, 23 runs (spin-polarised): from 5.5 min (120 atoms, 6 k-points) to 27 min (200 atoms, 2×2×2 k-mesh) on 16 vCPUs (AMD EPYC), summing to 5.6 h.", "Our DFT code, PBEsol+U single point, 3 runs (spin-polarised): from 36 s (20 atoms, 90 k-points) to 6.5 min (40 atoms, 12 k-points) on 16 vCPUs, summing to 7.9 min.", "Our DFT code, PBEsol+U single point (40 atoms, 64 k-points, spin-polarised): 11 min on 32 vCPUs (Intel Xeon).", "Our DFT code, PBEsol+U search for the lowest filling of the orbitals, with its SCF unconverged (40 atoms, 4 k-points, spin-polarised, light settings): 7.7 min on 4 vCPUs (AMD EPYC).", "Our DFT code, PBEsol+U relaxation, 2 runs (40 atoms, spin-polarised): 8.0 min (48 k-points, 2 steps) and 18 min (24 k-points, 13 steps) on 16 vCPUs (AMD EPYC).", "Our DFT code, PBEsol+U single point with band energies, 2 runs (20 atoms, 90 k-points, spin-polarised): 26 s (bands at 7 k-points) and 73 s (bands at 186 k-points) on 16 vCPUs (AMD EPYC).", "Our DFT code, PBEsol+U DFPT permittivity and Born charges with their ground state (20 atoms, 90 k-points, 432-point k-mesh for the field's response in a reduced basis, spin-polarised): 13 min on 32 vCPUs (Intel Xeon).", "phono3py and FourPhonon, phonon Boltzmann transport with three-phonon scattering and randomly sampled four-phonon processes, after a fit of force constants to given forces (20 atoms, 325 three-phonon q-points): 20 min on 16 vCPUs (AMD EPYC).", "Together these used 289 vCPU-hours."]}}